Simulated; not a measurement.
{"material": "amorphous SiO₂/largely crystalline HfO₂ with an oxide layer of 75% P and 25% La", "family": "dipole layers between amorphous silica and largely crystalline hafnia", "design": {"dopant": "La", "codopant": "P", "share": 75}, "added_cations_1e14_per_cm2": {"La": 1.81, "P": 5.44}, "method": "Learned potentials made this structure. NEP89 quenched the two films, and PET-MAD relaxed them, and then, with every mass set to 25 u, melted the middle of the stack at 5000 K, held it at 3200 K for 4.5 ps, cooled it to 1400 K in 9 ps and then to 100 K, and relaxed it. r²SCAN at 500 eV (PAW, Γ point, dipole correction) then relaxed it for up to 12 steps, towards 0.12 eV/Å. Atoms tagged 0 stayed where the potentials put them, and those tagged 2 moved as one body. The undoped stacks' and crystalline oxides' values were calculated beforehand in the DFT code, with the same PAW files. A threshold shift is the vacuum step of a blank, which is the same stack with a layer of HfO₂, less this stack's. In trials with P alone, no chain of bonds joined the silica to the hafnia in 3 of 16 cells. The shift of such a cell is that of two separate faces with the oxide between them, and not of a bonded gate stack.", "check_against_measurements": "This method missed its check: for six elements, differences between mean shifts were 0.32 V off, where 0.25 was allowed and predicting no change gives 0.44. That supports a large change's direction, and not its size. The other quantities are unchecked. No measured shift was compared for P.", "limits": "There is no silicon channel, gate metal or fixed charge, and the layer was put at the interface by hand. The potentials have no explicit long-range electrostatics. PET-MAD's energies favour large dipoles more than r²SCAN's do, so it probably exaggerates differences between layers. The slab's free faces can set its gap. The melt's height is fixed by an assumed volume for each oxide, which the added thickness mostly repeats.", "note": "This is one small glass. Its step scatters from glass to glass by 0.6 to 1.2 V, depending on the layer, so only the mean of many is a prediction. A state's shares are as the DFT code divides it among the atoms, and another division would give other shares.", "zero_of_the_shifts": "The blank only adds HfO₂ to HfO₂, which should shift nothing, yet its vacuum step lies 0.26 ± 0.05 V from that of the stack with no layer, for an unknown cause. So the zero of these shifts is unsure by about that much, and those from the blank were mostly more negative than the measured ones.", "threshold_shift_of_all_cells_V": {"mean": -0.51, "standard_error": 0.103, "cells": 127, "mean_from_the_stack_with_no_layer": -0.246}, "r2SCAN": {"vacuum_step_hafnia_less_silica_eV": -2.415, "slab_gap_eV": 3.417, "highest_filled_state_shares": {"Si": 0.0, "O": 0.95, "Hf": 0.0, "P": 0.04, "La": 0.0}, "lowest_empty_state_shares": {"Si": 0.0, "O": 0.39, "Hf": 0.59, "P": 0.0, "La": 0.02}, "threshold_shift_V": 1.167, "largest_force_left_eV_per_angstrom": 0.158, "dopants": {"La": {"effective_coordination_number": 5.4, "oxygen_bond_angstrom": 2.473, "share_of_its_oxygens_on_Si": 0.33, "share_of_its_oxygens_on_Hf": 0.42}, "P": {"effective_coordination_number": 3.82, "oxygen_bond_angstrom": 1.54, "share_of_its_oxygens_on_Si": 0.14, "share_of_its_oxygens_on_Hf": 0.5}}, "Si_O_Si_bridges": 45, "oxygens_on_one_Si": 6, "O_O_bonds": 0}, "structure_from_the_learned_potentials": {"cell_angstrom": [10.5, 10.5, 30.0], "elements": "Si O O O O O O Si O Si O O Si O Si Si O O O O O O O Si O Si Si Si O Si O O Si O Si O O O Si Si O O O O O O Si Si O O O O O O Si Si O O O O O Si Si O O O O Si O Si O Si Hf O O Hf O O Hf Hf Hf O O Hf O O Hf O O O O O O Hf Hf O O Hf O O O O O O O O Hf O O Hf O O Hf Hf O O Hf O O O O O O Hf O Hf O O O Hf O O O Hf Hf Hf Hf O O O O O Hf Hf O P P O O O P P P O P O La O O O O La O O O O O O O O", "tags": "11101010101011101001100101010110001111101001011000011100110100110100000121111222111222112121221211121112111222122122121122212111121221212121222211111111111111111111111111", "positions_angstrom": [[7.052, 3.935, 11.833], [2.604, 10.165, 11.073], [5.632, 4.627, 12.08], [4.388, 4.452, 6.053], [2.198, 7.515, 11.363], [7.135, 4.186, 5.986], [4.898, 9.86, 18.798], [8.097, 5.47, 6.361], [7.002, 2.294, 11.97], [2.338, 1.19, 5.797], [6.33, 1.121, 9.806], [5.652, 2.505, 7.43], [5.331, 7.327, 9.589], [6.887, 6.731, 9.739], [2.121, 6.072, 12.09], [0.326, 8.301, 8.422], [10.063, 8.456, 12.255], [5.387, 7.601, 8.031], [7.51, 8.94, 6.964], [6.304, 10.203, 12.28], [5.803, 7.408, 12.444], [2.685, 3.723, 7.765], [7.8, 0.941, 7.555], [1.067, 3.316, 11.04], [9.202, 10.196, 5.409], [6.058, 1.052, 11.416], [0.176, 9.542, 5.74], [4.933, 6.074, 12.0], [9.549, 5.746, 5.66], [3.111, 1.206, 11.044], [2.138, 7.545, 15.011], [5.148, 8.707, 5.769], [6.307, 1.23, 8.202], [0.181, 9.492, 7.354], [2.766, 8.692, 10.391], [7.87, 4.46, 13.141], [9.749, 8.408, 9.585], [4.399, 8.603, 10.1], [7.31, 5.3, 9.104], [5.132, 10.328, 6.025], [10.181, 3.247, 11.788], [1.743, 5.409, 5.825], [5.978, 4.854, 8.267], [3.562, 5.902, 12.82], [0.517, 6.892, 7.632], [3.37, 1.706, 9.505], [6.873, 8.664, 12.439], [0.481, 6.482, 6.058], [0.49, 7.967, 5.272], [2.345, 2.781, 5.34], [3.814, 0.568, 5.48], [7.745, 8.559, 11.095], [1.829, 8.584, 9.076], [1.748, 4.819, 11.131], [2.765, 4.144, 6.195], [6.256, 7.944, 6.7], [7.65, 4.319, 10.365], [7.876, 8.619, 13.719], [8.501, 5.274, 7.937], [4.533, 1.418, 11.757], [6.557, 0.323, 5.362], [7.849, 10.387, 6.293], [9.525, 8.763, 13.77], [9.302, 0.206, 11.163], [1.267, 0.123, 5.168], [1.039, 2.81, 9.472], [5.297, 0.058, 7.651], [2.272, 2.344, 8.51], [1.971, 1.234, 7.381], [5.749, 4.013, 6.876], [7.004, 6.656, 6.081], [9.267, 9.125, 10.978], [10.017, 2.156, 24.397], [9.967, 0.42, 20.868], [6.748, 3.898, 21.147], [3.212, 7.228, 19.374], [5.968, 6.155, 17.173], [3.619, 3.904, 24.824], [2.176, 7.403, 23.302], [4.767, 5.653, 24.39], [3.233, 3.908, 18.6], [3.084, 0.126, 17.475], [10.023, 7.207, 20.54], [10.015, 5.655, 24.406], [6.017, 5.654, 22.805], [6.059, 0.402, 24.771], [0.578, 2.211, 20.592], [7.704, 5.604, 19.379], [8.867, 7.406, 24.832], [4.531, 6.175, 10.409], [8.87, 0.412, 24.832], [7.248, 0.392, 21.157], [8.868, 3.904, 24.827], [4.766, 9.15, 24.396], [3.294, 0.56, 19.583], [0.766, 9.148, 22.82], [1.897, 3.839, 21.148], [0.748, 5.518, 20.72], [6.213, 4.429, 15.217], [0.81, 3.906, 24.77], [1.966, 7.299, 21.173], [7.224, 7.447, 21.135], [1.927, 5.643, 19.058], [3.294, 9.152, 23.008], [4.379, 5.295, 19.621], [4.785, 7.568, 20.569], [5.914, 9.241, 20.653], [8.546, 2.156, 23.008], [0.81, 0.405, 24.77], [7.432, 7.405, 23.298], [9.99, 4.471, 17.585], [3.618, 7.403, 24.823], [10.017, 9.154, 24.407], [6.042, 5.747, 20.653], [8.545, 9.157, 23.021], [3.291, 5.653, 23.007], [8.522, 3.73, 18.755], [0.773, 2.154, 22.815], [7.376, 2.045, 19.273], [1.926, 0.495, 21.17], [0.765, 5.658, 22.818], [3.297, 2.152, 23.013], [6.06, 3.91, 24.77], [5.963, 2.05, 20.723], [3.619, 0.401, 24.826], [0.758, 9.135, 20.742], [9.861, 1.98, 18.787], [4.708, 0.369, 21.053], [8.655, 5.014, 15.43], [7.433, 0.406, 23.304], [4.392, 2.436, 19.522], [8.544, 5.656, 23.017], [6.058, 7.4, 24.766], [8.467, 7.441, 19.344], [7.43, 3.906, 23.298], [8.578, 0.424, 19.413], [4.765, 2.153, 24.403], [2.322, 9.14, 19.551], [6.019, 2.16, 22.82], [0.681, 9.247, 16.817], [0.809, 7.405, 24.78], [6.02, 9.149, 22.813], [2.181, 3.903, 23.298], [2.182, 0.402, 23.299], [9.977, 10.203, 14.318], [4.238, 9.506, 17.338], [5.929, 4.737, 16.772], [1.938, 2.06, 19.045], [2.048, 2.185, 11.767], [0.765, 5.567, 15.733], [7.758, 4.104, 14.71], [0.471, 4.214, 16.419], [9.84, 9.1, 17.444], [10.093, 7.505, 14.692], [0.96, 6.764, 14.671], [5.08, 9.685, 16.172], [0.878, 1.145, 16.84], [4.526, 4.081, 17.087], [6.979, 3.849, 17.5], [3.682, 8.078, 17.629], [10.032, 9.205, 19.061], [9.338, 1.596, 13.038], [7.932, 2.606, 14.756], [9.88, 4.007, 20.427], [9.032, 10.413, 17.294], [0.119, 3.021, 15.536], [1.807, 3.74, 17.071], [0.991, 6.023, 13.29], [7.427, 9.172, 19.272], [9.085, 7.777, 17.382]]}, "structure_after_r2SCAN": {"cell_angstrom": [10.5, 10.5, 30.0], "elements": "Si O O O O O O Si O Si O O Si O Si Si O O O O O O O Si O Si Si Si O Si O O Si O Si O O O Si Si O O O O O O Si Si O O O O O O Si Si O O O O O Si Si O O O O Si O Si O Si Hf O O Hf O O Hf Hf Hf O O Hf O O Hf O O O O O O Hf Hf O O Hf O O O O O O O O Hf O O Hf O O Hf Hf O O Hf O O O O O O Hf O Hf O O O Hf O O O Hf Hf Hf Hf O O O O O Hf Hf O P P O O O P P P O P O La O O O O La O O O O O O O O", "tags": "11101010101011101001100101010110001111101001011000011100110100110100000121111222111222112121221211121112111222122122121122212111121221212121222211111111111111111111111111", "positions_angstrom": [[7.1, 3.942, 11.834], [2.622, 10.133, 11.086], [5.701, 4.641, 12.148], [4.388, 4.452, 6.053], [2.234, 7.449, 11.31], [7.135, 4.186, 5.986], [5.096, 9.179, 18.356], [8.097, 5.47, 6.361], [7.026, 2.301, 11.967], [2.338, 1.19, 5.797], [6.344, 1.099, 9.815], [5.652, 2.505, 7.43], [5.363, 7.32, 9.584], [6.924, 6.746, 9.72], [2.198, 5.98, 11.972], [0.326, 8.301, 8.422], [10.153, 8.354, 12.172], [5.387, 7.601, 8.031], [7.51, 8.94, 6.964], [6.384, 10.22, 12.321], [5.858, 7.421, 12.51], [2.685, 3.723, 7.765], [7.8, 0.941, 7.555], [1.096, 3.279, 10.997], [9.202, 10.196, 5.409], [6.083, 1.048, 11.424], [0.176, 9.542, 5.74], [4.999, 6.085, 12.034], [9.549, 5.746, 5.66], [3.127, 1.175, 11.033], [2.228, 7.235, 14.822], [5.148, 8.707, 5.769], [6.307, 1.23, 8.202], [0.181, 9.492, 7.354], [2.782, 8.67, 10.376], [7.944, 4.459, 13.142], [9.722, 8.392, 9.555], [4.416, 8.58, 10.11], [7.316, 5.302, 9.092], [5.132, 10.328, 6.025], [10.206, 3.27, 11.752], [1.743, 5.409, 5.825], [5.978, 4.854, 8.267], [3.598, 5.862, 12.782], [0.517, 6.892, 7.632], [3.376, 1.711, 9.512], [6.942, 8.673, 12.489], [0.481, 6.482, 6.058], [0.49, 7.967, 5.272], [2.345, 2.781, 5.34], [3.814, 0.568, 5.48], [7.776, 8.539, 11.128], [1.824, 8.594, 9.08], [1.874, 4.73, 10.994], [2.765, 4.144, 6.195], [6.256, 7.944, 6.7], [7.658, 4.326, 10.362], [8.041, 8.646, 13.713], [8.501, 5.274, 7.937], [4.547, 1.371, 11.768], [6.557, 0.323, 5.362], [7.849, 10.387, 6.293], [9.693, 8.614, 13.701], [9.368, 0.148, 11.212], [1.267, 0.123, 5.168], [1.014, 2.749, 9.452], [5.297, 0.058, 7.651], [2.272, 2.344, 8.51], [1.971, 1.234, 7.381], [5.749, 4.013, 6.876], [7.004, 6.656, 6.081], [9.298, 9.075, 10.961], [10.207, 1.481, 23.972], [10.154, -0.256, 20.516], [6.906, 3.233, 20.708], [3.4, 6.548, 18.981], [6.153, 5.587, 17.772], [3.809, 3.23, 24.399], [2.367, 6.728, 22.877], [4.958, 4.978, 23.965], [3.282, 3.253, 18.381], [3.31, -0.562, 17.004], [10.233, 6.575, 20.198], [10.205, 4.98, 23.981], [6.207, 4.979, 22.38], [6.249, -0.272, 24.346], [0.78, 1.498, 20.178], [8.192, 4.878, 19.16], [9.058, 6.731, 24.407], [4.614, 6.159, 10.441], [9.061, -0.263, 24.407], [7.426, -0.266, 20.752], [9.058, 3.229, 24.402], [4.956, 8.476, 23.971], [3.489, -0.112, 19.115], [0.957, 8.474, 22.395], [2.122, 3.172, 20.678], [0.896, 4.855, 20.319], [6.372, 4.531, 15.316], [1.0, 3.232, 24.345], [2.174, 6.624, 20.77], [7.396, 6.776, 20.71], [2.031, 5.02, 18.655], [3.485, 8.477, 22.583], [4.384, 4.559, 19.516], [4.982, 6.904, 20.134], [6.09, 8.567, 20.222], [8.736, 1.481, 22.583], [1.001, -0.27, 24.345], [7.622, 6.73, 22.874], [10.23, 3.798, 17.254], [3.809, 6.728, 24.398], [10.208, 8.48, 23.982], [6.239, 5.077, 20.101], [8.735, 8.482, 22.596], [3.481, 4.979, 22.582], [8.783, 3.038, 18.43], [0.964, 1.479, 22.39], [7.567, 1.367, 18.867], [2.138, -0.172, 20.737], [0.955, 4.983, 22.394], [3.488, 1.477, 22.589], [6.25, 3.235, 24.346], [6.134, 1.391, 20.289], [3.81, -0.274, 24.402], [0.964, 8.464, 20.34], [10.054, 1.29, 18.43], [4.885, -0.305, 20.604], [8.833, 4.89, 15.424], [7.623, -0.269, 22.879], [4.578, 1.76, 19.079], [8.734, 4.982, 22.592], [6.249, 6.725, 24.341], [8.672, 6.779, 18.989], [7.62, 3.232, 22.874], [8.761, -0.24, 19.051], [4.956, 1.478, 23.978], [2.515, 8.462, 19.141], [6.21, 1.485, 22.395], [0.888, 8.646, 16.593], [0.999, 6.731, 24.355], [6.21, 8.474, 22.388], [2.371, 3.228, 22.873], [2.372, -0.273, 22.874], [10.311, 10.017, 14.284], [4.446, 8.797, 16.901], [6.062, 4.351, 16.862], [2.122, 1.391, 18.614], [2.037, 2.132, 11.762], [0.933, 5.179, 15.514], [7.87, 4.072, 14.693], [0.709, 3.722, 16.059], [10.013, 8.463, 17.135], [10.19, 7.27, 14.554], [1.04, 6.459, 14.513], [5.328, 8.918, 15.752], [1.074, 0.43, 16.133], [4.637, 3.768, 16.941], [7.078, 3.314, 17.347], [3.868, 7.384, 17.219], [10.181, 8.556, 18.734], [9.424, 1.604, 12.981], [7.926, 2.564, 14.704], [10.097, 3.27, 20.103], [9.177, 9.735, 16.922], [0.321, 2.639, 15.05], [2.043, 3.2, 16.643], [1.01, 5.801, 13.105], [7.611, 8.51, 18.881], [9.302, 7.123, 17.044]]}, "run_times": ["melt and quench of 2 cells with the learned potential PET-MAD, 64 runs (170 atoms): 2,454 to 5,757 s each on 4 vCPUs (AMD EPYC, Intel Xeon).", "r²SCAN relaxation, 128 runs (170 atoms): 108 to 1,222 s each on 16 vCPUs (AMD EPYC, Intel Xeon).", "HSE06 single point, 4 runs (170 atoms): 408 to 921 s each on 16 vCPUs (AMD EPYC, Intel Xeon)."]}